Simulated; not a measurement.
{"formula": "Ca2Ni4ZnSb3", "space_group": "P-4m2", "property": "optical response and colour of a metal", "method": {"name": "r²SCAN", "program": "dft", "known_error": "In our tests on 21 metals, its reflectance near 633 nm missed the measured one by 4 percentage points in the median, but by 19 to 28 in copper, TiN and AuAl₂, and in an earlier test by 38 in VN."}, "notes": ["The spectrum is that of independent particles, without local fields or spin–orbit coupling. The free electrons' damping isn't calculated, but taken as 0.1 eV. The transitions between bands are smeared by 0.1 eV, and their lifetimes, which would smooth peaks and dips, are left out.", "A reflectance is a flat surface's at normal incidence, and the colour is that of its mirror reflection in daylight. They and ε are means over polarisations. The film is free-standing and has that mean ε, and the sunlight is AM1.5G. The sphere is far smaller than the wavelength, and a value for a range is a mean over photon energy. The dip is the lowest clear local minimum from 390 to 750 nm, and its place is only rough.", "The lowest plasmon is taken as the first energy at which ε₁ rises through zero with an ε₂ under 2, or under 5 if that zero is sharp. The strongest peak of energy loss can lie far higher. Over 8 eV ε₁ often grazes zero, so the plasmon can be many eV wide, and another zero could have counted. Its energy hasn't been tested against measurement."], "structure": {"cell": {"a": 4.292, "c": 10.102}, "sites": [["Ca", "2g", 0, 0.5, 0.2481], ["Ni", "1a", 0, 0, 0], ["Ni", "1b", 0.5, 0.5, 0], ["Ni", "2g", 0, 0.5, 0.6223], ["Zn", "1c", 0.5, 0.5, 0.5], ["Sb", "1d", 0, 0, 0.5], ["Sb", "2g", 0, 0.5, 0.867]], "relaxed_in": "r²SCAN", "starting_structure": "a calculated one from the Alexandria database"}, "values": {"unscreened_plasma_energy_of_free_electrons_eV": 4.09, "least_unscreened_plasma_energy_over_polarisations_eV": 3.33, "polarisation_of_plasmon_and_onset": "across c", "lowest_plasmon_eV": 14.63, "interband_onset_eV": null, "reflectance_percent": {"450 nm": 38, "550 nm": 50, "633 nm": 54, "650 nm": 54}, "permittivity_at_633_nm": {"ε1": -3.2, "ε2": 12}, "dip_in_reflectance": {"wavelength_nm": 400, "reflectance_percent": 30}, "interband_ε2": {"0.5 eV": 61, "0.75 eV": 28, "1 eV": 23, "1.25 eV": 17, "1.5 eV": 16, "2 eV": 12, "3 eV": 6.1, "5 eV": 7.0}, "plasmonic_quality_−ε1/ε2_at_633_nm": 0.26, "colour_CIELAB": {"L*": 76, "a*": -2, "b*": 13, "C*": 13}, "sunlight_absorbed_by_an_opaque_piece_percent": 43, "daylight_through_a_10_nm_film_percent": 39, "width_of_hyperbolic_range_eV": 0.0, "absorption_of_a_small_sphere_in_water_um2_per_um3": {"400 to 700 nm": 27, "700 to 1350 nm": 7.4}, "mean_interband_ε2_from_800_to_2500_nm": 25}, "ground_state": {"method": "r²SCAN", "program": "dft", "energy_above_hull_meV_per_atom": 17, "magnetic_order": "none"}, "notes_on_the_results": {"notes": ["The free electrons' plasma energy is 4.09 eV (4.4 across c and 3.3 along c). The plasmon is given for light polarised across c, where the crystal conducts best. That polarisation's ε₁ first rises through zero at 2.94 eV, but with an ε₂ of 7.3 that is too damped to count as a plasmon. The lowest zero that is sharp, or has little loss, is the plasmon at 14.63 eV.", "Up to 8 eV, the mean ε₂ of the transitions between bands has local peaks of 8.8 at 4.2 eV and 8.0 at 6.4 eV. For light polarised across c, the ε₂ of the transitions between bands is already over 1 at 0.3 eV, the lowest energy that is looked at, so no onset is given. A clear window, in which it stays under 1 just above the plasmon, is looked for only where the plasmon lies under 5 eV.", "At 633 nm, by axis, ε is −1.1 + 14i across c and −7.5 + 9.3i along c. Depending on the polarisation, it reflects 49% across c and 63% along c, a contrast of 13 points by the unrounded values.", "Between 0.5 and 5 eV, a small sphere of it in water absorbs with its most prominent peak at 2.68 eV, where its cross-section for each volume is 37 μm² per μm³ and ε is −0.84 + 3.9i for the polarisation that absorbs most. By 5 eV that cross-section has risen further, to 60. The sphere's plasmon needs ε₁ near −3.5 and a small ε₂.", "From 4.27 eV to 5.35 eV, ε₁ is negative for one polarisation and positive for another, and that is the widest of several such stretches. But to count as hyperbolic it has to be larger in size than ε₂ in both, and no such range is 0.05 eV wide. Within that stretch it comes nearest at 4.80 eV, where ε is 1.2 + 7.4i across c and −1.0 + 6.1i along c."]}, "run_times": {"this_property": ["r²SCAN single point with independent-particle optics (10 atoms, 294 k-points, 147-point k-mesh for the optics, 163 bands, k·p interpolation between the k-points): 1.8 min on 4 vCPUs (AMD EPYC)."]}}